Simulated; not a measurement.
{"material": "amorphous Cu₅₅B₁₆Zr₁₆Co₁₃", "nominal_atomic_percent": {"B": 16.0, "Co": 13.0, "Cu": 55.0, "Zr": 16.0}, "how_its_cells_were_made": "The learned potential PET-OMat-S 1.0 cooled 6 melts of about 100 atoms (starting temperature 2900 to 3900 K) at 81 to 110 K/ps, with its pressure corrected to DFT's, to 45% of their starting temperature, and then to 300 K in a few ps. VASP, in r²SCAN at one k-point, with collinear spin from a ferromagnetic start, then relaxed each glass's atoms and volume at 0 K. So fast a quench leaves more disorder than a real glass has, and the composition may really crystallise or unmix.", "cell": "Number 2 of 6. One cell's values scatter about the glass's.", "atoms_in_the_cell": {"B": 16, "Co": 13, "Cu": 55, "Zr": 16}, "structure": {"method": "A learned potential's quench, relaxed in r²SCAN by VASP.", "cubic_cell_side_angstrom": 10.707, "positions_angstrom": {"B": [[0.02, 6.2, 4.69], [7.79, 2.88, 3.55], [9.2, 2.85, 7.87], [9.05, 5.98, 5.12], [1.05, 5.19, 8.06], [8.11, 3.8, 6.97], [8.33, 1.38, 2.87], [5.02, 4.07, 1.2], [9.99, 7.86, 0.27], [7.77, 4.84, 1.4], [1.92, 3.9, 7.42], [0.8, 0.97, 2.01], [6.58, 3.64, 0.71], [6.34, 2.94, 4.48], [10.18, 5.52, 8.48], [9.69, 2.67, 0.15]], "Co": [[8.36, 5.81, 7.19], [2.19, 2.2, 2.99], [8.22, 2.89, 1.52], [4.09, 7.35, 4.66], [6.71, 0.84, 4.13], [10.5, 3.57, 9.2], [0.61, 2.81, 1.31], [6.45, 4.22, 2.78], [9.62, 0.9, 1.27], [7.69, 4.36, 5.14], [9.25, 7.03, 9.27], [6.09, 5.7, 0.61], [0.3, 8.97, 9.57]], "Cu": [[5.39, 6.53, 2.95], [6.52, 8.07, 1.5], [2.63, 9.19, 5.82], [2.17, 7.97, 8.02], [6.86, 7.48, 9.87], [9.27, 4.45, 3.31], [8.44, 6.63, 0.77], [9.69, 10.16, 7.82], [3.67, 0.41, 4.14], [10.36, 2.13, 3.52], [6.18, 4.28, 7.12], [2.5, 2.07, 8.26], [3.9, 7.81, 1.39], [7.12, 8.89, 3.73], [1.43, 10.33, 7.7], [10.5, 6.59, 2.36], [2.95, 0.2, 1.67], [1.54, 4.93, 1.37], [4.29, 2.56, 4.57], [4.29, 7.57, 7.04], [0.94, 4.45, 3.72], [9.29, 7.89, 4.33], [2.17, 6.78, 2.81], [1.27, 10.69, 3.79], [3.59, 0.8, 6.61], [7.15, 2.33, 8.19], [3.67, 9.83, 8.3], [8.26, 9.62, 5.74], [5.28, 0.88, 8.49], [5.71, 6.12, 8.4], [3.65, 1.11, 10.21], [9.89, 4.7, 0.82], [6.88, 1.53, 10.5], [2.59, 9.29, 10.38], [5.81, 1.87, 6.27], [8.9, 8.61, 2.02], [9.38, 10.41, 3.59], [7.38, 0.01, 7.78], [3.86, 3.59, 6.79], [4.18, 7.51, 9.64], [7.35, 10.58, 1.83], [5.18, 4.78, 4.98], [0.93, 8.15, 4.37], [7.96, 8.25, 7.69], [7.79, 6.35, 3.13], [0.12, 1.66, 7.49], [9.1, 1.43, 9.34], [3.66, 5.53, 0.31], [2.06, 3.92, 9.78], [0.0, 10.2, 5.68], [5.84, 8.9, 8.3], [5.16, 9.77, 2.76], [2.99, 8.99, 3.34], [3.16, 2.94, 0.91], [3.21, 5.59, 8.38]], "Zr": [[5.46, 1.86, 2.16], [6.66, 6.84, 5.61], [8.05, 4.54, 9.5], [0.94, 0.96, 10.21], [5.44, 9.8, 5.77], [4.91, 3.51, 9.52], [10.47, 7.44, 6.95], [1.74, 2.25, 5.42], [10.38, 4.29, 6.28], [0.73, 9.2, 1.58], [2.44, 5.91, 5.74], [8.55, 9.63, 10.25], [3.58, 4.55, 3.01], [5.26, 9.84, 0.01], [1.17, 6.62, 10.12], [8.58, 1.69, 5.65]]}}, "density": {"method": "The volume that VASP's r²SCAN gave after the learned potential's quench.", "known_error": "Against 31 measured amorphous metals it was 3% high on average, and its root-mean-square error in a change was 9%.", "g_per_cm3": 7.97}}